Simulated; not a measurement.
{"material": "amorphous SiO₂/largely crystalline HfO₂ with an oxide layer of 75% Tm and 25% Po", "family": "dipole layers between amorphous silica and largely crystalline hafnia", "design": {"dopant": "Po", "codopant": "Tm", "share": 75}, "added_cations_1e14_per_cm2": {"Po": 1.81, "Tm": 5.44}, "method": "Learned potentials made this structure. NEP89 quenched the two films, and PET-MAD relaxed them, and then, with every mass set to 25 u, melted the middle of the stack at 5000 K, held it at 3200 K for 4.5 ps, cooled it to 1400 K in 9 ps and then to 100 K, and relaxed it. r²SCAN in our DFT code at 500 eV (PAW, Γ point, dipole correction) then relaxed it for up to 12 steps, towards 0.12 eV/Å. Atoms tagged 0 stayed where the potentials put them, and those tagged 2 moved as one body. The undoped stacks' and crystalline oxides' values were calculated beforehand in our DFT code, with the same PAW files. A threshold shift is the vacuum step of a blank, which is the same stack with a layer of HfO₂, less this stack's. The learned potential is poor for open 4f shells, so it melted Lu in place of Tm, and only the DFT relaxation tells the two apart. There Tm is trivalent, with its 4f electrons held in the core, so their levels are left out of the gap.", "check_against_measurements": "This method missed its check: for six elements, differences between mean shifts were 0.32 V off, where 0.25 was allowed and predicting no change gives 0.44. That supports a large change's direction, and not its size. The other quantities are unchecked. No measured shift was compared for Po. No measured shift was compared for Tm.", "limits": "There is no silicon channel, gate metal or fixed charge, and the layer was put at the interface by hand. The potentials have no explicit long-range electrostatics. PET-MAD's energies favour large dipoles more than r²SCAN's do, so it probably exaggerates differences between layers. The slab's free faces can set its gap. The melt's height is fixed by an assumed volume for each oxide, which the added thickness mostly repeats.", "note": "This is one small glass. Its step scatters from glass to glass by 0.6 to 1.2 V, depending on the layer, so only the mean of many is a prediction. A state's shares are as our DFT code divides it among the atoms, and another division would give other shares.", "caution": "Some of these results are doubtful; see the notes after them.", "zero_of_the_shifts": "The blank only adds HfO₂ to HfO₂, which should shift nothing, yet its vacuum step lies 0.26 ± 0.05 V from that of the stack with no layer, for an unknown cause. So the zero of these shifts is unsure by about that much, and those from the blank were mostly more negative than the measured ones.", "threshold_shift_of_all_cells_V": {"mean": -0.529, "standard_error": 0.073, "cells": 125, "mean_from_the_stack_with_no_layer": -0.262}, "r2SCAN": {"vacuum_step_hafnia_less_silica_eV": -1.654, "slab_gap_eV": 3.083, "highest_filled_state_shares": {"O": 0.95, "Si": 0.0, "Hf": 0.04, "Tm": 0.01, "Po": 0.0}, "lowest_empty_state_shares": {"O": 0.49, "Si": 0.01, "Hf": 0.01, "Tm": 0.03, "Po": 0.46}, "threshold_shift_V": 0.061, "largest_force_left_eV_per_angstrom": 0.557, "dopants": {"Po": {"effective_coordination_number": 3.23, "oxygen_bond_angstrom": 2.045, "share_of_its_oxygens_on_Si": 0.0, "share_of_its_oxygens_on_Hf": 0.43}, "Tm": {"effective_coordination_number": 5.49, "oxygen_bond_angstrom": 2.21, "share_of_its_oxygens_on_Si": 0.24, "share_of_its_oxygens_on_Hf": 0.64}}, "Si_O_Si_bridges": 44, "oxygens_on_one_Si": 8, "O_O_bonds": 0}, "structure_from_the_learned_potentials": {"cell_angstrom": [10.5, 10.5, 29.0], "elements": "O O O Si O O Si O O Si Si Si O O Si Si O Si O Si O Si Si Si O O Si O Si O O O Si Si O O Si O O Si O O Si O O O O O O O O O O Si O Si Si O O Si O O O O O O O O Si O O O O O O O Hf Hf Hf Hf Hf Hf O Hf O Hf O O O O Hf O Hf O O O Hf O O Hf O O O O O O Hf Hf O O O O Hf Hf O O O O O O O O O O Hf O O O O O Hf Hf Hf Hf O Hf O Hf O O O O O Hf O O O O Tm Po Po O O O O O Tm O Tm Tm Tm O Tm O O", "tags": "100100001000001110111101111100100010100001000010111100110001100001110101211222212111111212221122221122111111212121212111212221212211222212121221111111111111111111111", "positions_angstrom": [[9.63, 8.786, 13.192], [1.394, 6.51, 7.303], [8.62, 4.161, 5.046], [0.493, 6.432, 10.798], [8.257, 10.079, 8.586], [5.277, 7.773, 5.518], [3.845, 8.242, 6.086], [9.301, 0.424, 6.484], [5.077, 8.26, 10.1], [4.896, 7.31, 8.796], [1.675, 0.043, 8.672], [8.517, 4.153, 8.174], [9.757, 8.275, 7.217], [2.667, 0.768, 7.635], [8.457, 9.858, 10.197], [7.089, 2.124, 10.88], [5.755, 2.231, 11.809], [6.628, 7.547, 6.372], [4.227, 5.932, 9.428], [2.679, 0.088, 11.718], [4.059, 2.199, 9.791], [4.445, 8.136, 16.838], [4.367, 3.67, 6.089], [4.716, 8.174, 11.708], [0.904, 7.752, 11.635], [9.721, 5.632, 11.529], [8.304, 4.819, 11.139], [1.35, 10.192, 12.591], [2.022, 5.938, 5.921], [6.277, 7.185, 7.939], [7.913, 8.449, 10.666], [3.202, 4.806, 5.954], [3.911, 0.792, 6.624], [8.727, 9.536, 7.135], [6.569, 2.525, 9.382], [3.847, 7.892, 7.69], [0.18, 9.164, 12.053], [3.892, 2.138, 5.666], [4.679, 3.568, 7.678], [0.535, 7.675, 8.024], [0.061, 2.708, 6.215], [8.212, 3.199, 11.448], [7.195, 4.681, 5.716], [7.486, 8.92, 6.304], [1.434, 8.998, 8.268], [0.747, 5.16, 5.204], [7.994, 10.409, 14.598], [3.81, 9.864, 5.843], [10.49, 6.966, 9.368], [7.723, 0.652, 10.919], [5.913, 8.082, 12.769], [3.191, 1.584, 12.14], [7.202, 4.192, 7.254], [10.064, 4.243, 5.866], [8.247, 4.928, 9.536], [3.456, 5.588, 10.836], [5.148, 2.332, 8.607], [7.341, 6.294, 5.655], [0.371, 0.977, 8.47], [4.221, 2.573, 11.365], [2.268, 0.073, 10.16], [2.702, 7.331, 5.331], [9.688, 4.899, 7.317], [8.979, 2.593, 8.291], [5.714, 4.137, 5.238], [8.86, 4.167, 17.905], [3.91, 4.166, 11.498], [1.83, 5.519, 10.667], [9.943, 1.676, 7.339], [3.847, 6.773, 11.881], [5.21, 1.019, 7.62], [3.815, 9.488, 12.02], [9.963, 0.882, 23.954], [3.046, 7.155, 20.079], [10.01, 4.218, 20.21], [1.214, 3.275, 21.938], [2.966, 4.692, 22.419], [1.214, 2.03, 23.526], [8.22, 7.274, 23.529], [10.032, 5.727, 18.478], [6.466, 4.694, 22.419], [8.118, 3.186, 19.727], [6.527, 1.897, 20.453], [8.155, 8.061, 19.848], [9.61, 9.07, 16.608], [2.94, 0.504, 18.493], [4.712, 6.91, 17.943], [8.225, 8.524, 21.946], [7.936, 2.716, 15.158], [1.216, 5.803, 22.139], [9.967, 9.939, 22.432], [1.217, 8.524, 21.946], [1.373, 3.12, 19.921], [6.694, 2.933, 18.231], [9.97, 8.571, 23.908], [2.965, 8.573, 23.902], [8.215, 2.027, 23.524], [2.963, 3.325, 23.894], [8.695, 1.363, 19.052], [7.563, 9.404, 16.213], [9.964, 3.324, 23.899], [4.714, 0.554, 22.135], [10.044, 9.628, 20.128], [1.272, 6.921, 18.268], [6.331, 9.674, 20.272], [4.538, 4.207, 18.17], [4.698, 8.276, 19.851], [1.012, 2.587, 16.779], [4.717, 5.807, 22.131], [2.672, 1.595, 16.728], [6.463, 3.324, 23.89], [1.31, 4.161, 18.103], [2.963, 9.941, 22.428], [6.727, 0.647, 18.872], [2.97, 6.13, 23.947], [6.359, 7.139, 19.949], [8.217, 0.551, 22.14], [5.869, 8.305, 16.065], [5.384, 3.576, 14.321], [0.832, 1.554, 18.647], [2.965, 0.884, 23.95], [10.007, 7.083, 20.083], [1.213, 0.552, 22.141], [4.712, 3.28, 21.936], [6.465, 9.942, 22.427], [6.514, 4.482, 20.248], [6.467, 6.13, 23.946], [2.93, 9.716, 20.252], [8.221, 3.275, 21.938], [8.218, 5.804, 22.135], [9.939, 10.437, 18.207], [4.886, 2.974, 19.76], [4.714, 2.03, 23.52], [4.718, 7.277, 23.525], [9.966, 6.129, 23.951], [9.967, 4.69, 22.424], [2.999, 1.933, 19.967], [1.217, 7.276, 23.53], [2.899, 4.432, 20.302], [6.468, 8.572, 23.899], [1.332, 9.504, 18.1], [4.716, 8.529, 21.943], [6.463, 0.884, 23.948], [1.282, 8.27, 19.858], [4.809, 1.288, 18.504], [10.02, 9.912, 10.742], [10.096, 1.113, 16.382], [3.074, 7.863, 16.063], [7.935, 7.61, 12.529], [9.323, 1.464, 14.463], [5.959, 5.491, 14.17], [6.709, 0.591, 16.781], [4.286, 9.325, 18.003], [0.082, 3.333, 15.176], [7.969, 6.082, 14.292], [7.104, 5.578, 11.896], [6.411, 5.511, 18.282], [6.585, 4.947, 16.179], [8.88, 4.719, 15.706], [0.915, 7.921, 16.397], [3.014, 5.626, 18.544], [8.26, 6.717, 18.289], [6.003, 2.676, 16.234], [7.961, 9.47, 18.345], [10.302, 6.105, 16.433]]}, "structure_after_r2SCAN": {"cell_angstrom": [10.5, 10.5, 29.0], "elements": "O O O Si O O Si O O Si Si Si O O Si Si O Si O Si O Si Si Si O O Si O Si O O O Si Si O O Si O O Si O O Si O O O O O O O O O O Si O Si Si O O Si O O O O O O O O Si O O O O O O O Hf Hf Hf Hf Hf Hf O Hf O Hf O O O O Hf O Hf O O O Hf O O Hf O O O O O O Hf Hf O O O O Hf Hf O O O O O O O O O O Hf O O O O O Hf Hf Hf Hf O Hf O Hf O O O O O Hf O O O O Tm Po Po O O O O O Tm O Tm Tm Tm O Tm O O", "tags": "100100001000001110111101111100100010100001000010111100110001100001110101211222212111111212221122221122111111212121212111212221212211222212121221111111111111111111111", "positions_angstrom": [[9.621, 8.78, 13.522], [1.394, 6.51, 7.303], [8.62, 4.161, 5.046], [0.549, 6.438, 10.8], [8.257, 10.079, 8.586], [5.277, 7.773, 5.518], [3.845, 8.242, 6.086], [9.301, 0.424, 6.484], [4.93, 8.36, 10.032], [4.896, 7.31, 8.796], [1.675, 0.043, 8.672], [8.517, 4.153, 8.174], [9.757, 8.275, 7.217], [2.667, 0.768, 7.635], [8.346, 9.865, 10.214], [7.054, 2.182, 10.862], [5.722, 2.265, 11.822], [6.628, 7.547, 6.372], [4.378, 5.911, 9.461], [2.498, 0.151, 11.748], [4.063, 2.124, 9.788], [3.302, 8.928, 16.662], [4.367, 3.67, 6.089], [4.581, 8.306, 11.614], [0.738, 7.717, 11.794], [10.034, 5.314, 11.4], [8.484, 4.832, 11.131], [1.2, 10.26, 12.652], [2.022, 5.938, 5.921], [6.277, 7.185, 7.939], [7.672, 8.524, 10.701], [3.202, 4.806, 5.954], [3.911, 0.792, 6.624], [8.727, 9.536, 7.135], [6.547, 2.606, 9.379], [3.847, 7.892, 7.69], [0.061, 9.154, 12.236], [3.892, 2.138, 5.666], [4.679, 3.568, 7.678], [0.535, 7.675, 8.024], [0.061, 2.708, 6.215], [8.172, 3.224, 11.466], [7.195, 4.681, 5.716], [7.486, 8.92, 6.304], [1.434, 8.998, 8.268], [0.747, 5.16, 5.204], [7.058, 10.996, 14.357], [3.81, 9.864, 5.843], [10.506, 7.035, 9.406], [7.654, 0.703, 10.879], [5.708, 8.402, 12.724], [3.131, 1.605, 12.154], [7.202, 4.192, 7.254], [10.064, 4.243, 5.866], [8.252, 4.928, 9.534], [3.547, 5.595, 10.826], [5.148, 2.332, 8.607], [7.341, 6.294, 5.655], [0.371, 0.977, 8.47], [4.183, 2.554, 11.345], [2.129, 0.142, 10.193], [2.702, 7.331, 5.331], [9.688, 4.899, 7.317], [8.979, 2.593, 8.291], [5.714, 4.137, 5.238], [7.667, 5.013, 17.813], [3.883, 4.141, 11.434], [1.966, 5.699, 10.566], [9.943, 1.676, 7.339], [3.94, 6.778, 11.9], [5.21, 1.019, 7.62], [3.542, 9.465, 11.989], [8.837, 1.698, 23.747], [1.918, 7.982, 19.84], [8.909, 5.036, 20.022], [0.088, 4.092, 21.731], [1.84, 5.509, 22.212], [0.088, 2.846, 23.319], [7.094, 8.091, 23.322], [8.905, 6.573, 18.292], [5.34, 5.51, 22.212], [7.009, 3.958, 19.556], [5.39, 2.681, 20.257], [7.054, 8.916, 19.657], [8.513, 9.827, 16.423], [1.802, 1.317, 18.296], [3.608, 7.722, 17.77], [7.099, 9.34, 21.74], [6.659, 3.413, 15.035], [0.089, 6.619, 21.932], [8.84, 10.755, 22.225], [0.091, 9.341, 21.739], [0.256, 3.951, 19.709], [5.593, 3.66, 18.059], [8.844, 9.387, 23.702], [1.839, 9.389, 23.695], [7.089, 2.844, 23.317], [1.837, 4.142, 23.687], [7.601, 2.162, 18.868], [6.439, 10.156, 16.012], [8.838, 4.14, 23.692], [3.588, 1.371, 21.928], [8.897, 10.429, 19.922], [0.117, 7.748, 18.007], [5.203, 10.507, 20.054], [3.408, 4.97, 17.95], [3.577, 9.107, 19.66], [-0.086, 3.376, 16.558], [3.591, 6.623, 21.924], [1.584, 2.412, 16.496], [5.337, 4.14, 23.683], [0.178, 4.965, 17.867], [1.837, 10.757, 22.221], [5.621, 1.464, 18.637], [1.844, 6.946, 23.74], [5.244, 7.984, 19.802], [7.091, 1.367, 21.933], [4.726, 9.032, 15.854], [4.095, 4.622, 14.33], [-0.267, 2.377, 18.428], [1.839, 1.701, 23.743], [8.9, 7.901, 19.897], [0.087, 1.369, 21.934], [3.586, 4.097, 21.729], [5.339, 10.758, 22.221], [5.381, 5.265, 20.07], [5.341, 6.947, 23.74], [1.836, 10.542, 20.049], [7.095, 4.092, 21.731], [7.092, 6.62, 21.928], [8.842, 11.233, 17.984], [3.762, 3.754, 19.568], [3.588, 2.847, 23.313], [3.592, 8.093, 23.319], [8.84, 6.945, 23.745], [8.841, 5.507, 22.217], [1.88, 2.752, 19.762], [0.091, 8.092, 23.323], [1.749, 5.272, 20.083], [5.342, 9.389, 23.692], [0.233, 10.355, 17.923], [3.59, 9.345, 21.736], [5.337, 1.7, 23.741], [0.162, 9.08, 19.616], [3.683, 2.11, 18.254], [9.843, 9.827, 10.932], [8.945, 1.924, 16.216], [1.958, 8.583, 15.879], [7.681, 7.734, 12.624], [8.09, 2.254, 14.327], [4.74, 6.506, 14.445], [5.559, 1.332, 16.523], [3.149, 10.138, 17.779], [-1.084, 4.108, 14.996], [6.75, 6.771, 14.376], [7.512, 5.736, 11.992], [5.318, 6.369, 18.224], [5.458, 5.678, 16.208], [7.669, 5.335, 15.646], [-0.313, 8.612, 15.881], [1.866, 6.452, 18.294], [7.14, 7.578, 18.11], [4.651, 3.487, 16.189], [6.842, 10.291, 18.12], [9.094, 6.835, 16.216]]}, "notes_on_the_results": {"known_limit": "Where our DFT code holds a lanthanide's 4f shell in the core, it uses pslibrary's PAW files with an added f projector. That projector was set by agreement with VASP, so a repeat in VASP isn't wholly independent. "}, "run_times": ["melt and quench of 2 cells with the learned potential PET-MAD, 64 runs (165 atoms): 2,279 to 7,648 s each on 4 vCPUs (AMD EPYC, Intel Xeon).", "r²SCAN relaxation in our DFT code, 127 runs (165 atoms): 363 to 1,879 s each on 16 vCPUs (AMD EPYC, Intel Xeon).", "HSE06 single point in our DFT code, 4 runs (165 atoms): 775 to 1,304 s each on 16 vCPUs (AMD EPYC, Intel Xeon)."]}